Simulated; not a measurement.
{"formula": "ScFePt6", "space_group": "P4/mmm", "property": "plasma frequency and Fermi velocity", "method": {"name": "r²SCAN", "program": "The DFT code and BoltzTraP2 26.3.1", "known_error": "In our tests on 28 metals, its plasma frequencies missed the measured ones by 13% in the median and were mostly too high, most of all in the magnets Fe and FeSn, at 1.7 and 2.6 times the measured."}, "notes": ["BoltzTraP2 interpolated the bands from 405 irreducible k-points. The sums over the Fermi surface are at 300 K, without spin–orbit coupling. The plasma frequency is Drude's, unscreened. All electrons are taken to have one mean free path λ, which isn't calculated. Correlations that make electrons heavier are left out.", "These are the figures of the magnetic order that is given, and can change much with that order.", "The remaining notes are on the crystal's structure and ground state.", "r²SCAN puts the magnetic metals Cr, Fe and Co too low in energy beside many of their compounds, so one that has been made can seem unstable, most of all where that element is among its competing phases.", "r²SCAN can give a metal moments that are too large, or that the real one lacks, and can choose the wrong order."], "values": {"plasma_frequency_eV": 4.46, "rms_fermi_velocity_1e5_m_per_s": 4.28, "resistivity_times_mean_free_path_1e-16_ohm_m2": 11.8, "lowest_plasma_frequency_eV": 3.94, "highest_plasma_frequency_eV": 4.69, "resistivity_times_mean_free_path_along_best_axis_1e-16_ohm_m2": 10.9, "resistivity_times_mean_free_path_along_worst_axis_1e-16_ohm_m2": 14.1, "spin_polarisation_of_current_percent": 12}, "structure": {"cell": {"a": 3.938, "c": 7.858}, "sites": [["Sc", "1a", 0, 0, 0], ["Fe", "1b", 0, 0, 0.5], ["Pt", "1c", 0.5, 0.5, 0], ["Pt", "1d", 0.5, 0.5, 0.5], ["Pt", "4i", 0, 0.5, 0.2577]], "relaxed_in": "r²SCAN", "starting_structure": "a calculated one from the Alexandria database"}, "ground_state": {"method": "r²SCAN", "program": "dft", "energy_above_hull_meV_per_atom": 5, "magnetic_order": "ferromagnetic"}, "notes_on_the_results": {"notes": ["The plasma frequency is 4.69 eV in the ab plane and 3.94 along c, with a root mean square of 4.46.", "The resistivity times λ is 10.9 × 10⁻¹⁶ Ω m² in the ab plane and 14.1 along c, with a harmonic mean of 11.8.", "The mean plasma frequency is 3.34 eV for the majority spin and 2.96 eV for the minority spin, which add in squares. In these sums the two spins have 0.31 and 0.32 states per eV and atom, with root-mean-square velocities of 4.58 and 3.98 × 10⁵ m/s. With one relaxation time, the current's spin polarisation is 12%, in favour of the majority spin."]}, "run_times": {"this_property": ["r²SCAN single point with band energies, 5 runs (8 atoms, 800 k-points, spin-polarised): from 15 s (bands at 72 k-points) to 25 s (bands at 320 k-points) on 16 vCPUs (AMD EPYC), summing to 1.7 min.", "BoltzTraP2, band interpolation and Boltzmann transport, 3 runs (8 atoms, 18 bands): from 13 s (72 irreducible k-points) to 20 s (405 irreducible k-points) on 4 vCPUs (AMD EPYC), summing to 48 s.", "Together these used 30 vCPU-minutes."]}}